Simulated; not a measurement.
{"formula": "Sr2LaBiO6", "space_group": "R-3", "property": "band gap under pressure", "method": {"name": "r²SCAN, from cells of slightly less and more volume with the shape and atoms relaxed, at 0 K", "program": "dft", "known_error": "In our tests of r²SCAN on nine mostly stiff crystals without moments, the gap's dE/d ln V was on average 1.0 eV from the measured one and its dE/dP 7 meV per GPa, though a soft crystal's error per GPa can be many times that."}, "notes": ["The slopes leave out spin–orbit coupling, which can change them.", "The remaining notes are on the crystal's structure and ground state.", "The gap in r²SCAN is typically 20 to 30% too narrow, by our tests."], "caution": "The crystal's structure or ground state is in some doubt; see the notes after the results.", "structure": {"cell": {"a": 6.171, "c": 14.701}, "sites": [["Sr", "6c", 0, 0, 0.2668], ["La", "3a", 0, 0, 0], ["Bi", "3b", 0, 0, 0.5], ["O", "18f", 0.0339, 0.4204, 0.251]], "relaxed_in": "r²SCAN", "starting_structure": "a calculated one from the Open Quantum Materials Database"}, "values": {"gap_slope_with_pressure_meV_per_GPa": 53.4, "gap_slope_with_log_volume_eV": -5.76, "least_direct_gap_slope_with_log_volume_eV": -6.72, "hydrostatic_bulk_modulus_GPa": 108}, "ground_state": {"method": "r²SCAN", "program": "dft", "energy_above_hull_meV_per_atom": 20, "band_gap_eV": 2.83, "band_gap_with_spin_orbit_eV": 2.84, "magnetic_order": "none"}, "notes_on_the_results": {"notes": ["With 2% less and more volume (steps of 0.02 in ln V), and the shape and atoms relaxed, the pressure changes by +2.25 and −2.06 GPa, which is a bulk modulus of 108 GPa. Each 1% of volume changes a by 0.26% and c by 0.49%.", "The r²SCAN gap changes by +113 meV when squeezed and by −117 meV when stretched, so dE/d ln V is −5.76 eV and dE/dP is 53.4 meV per GPa.", "The least direct gap changes by +135 meV when squeezed and by −134 meV when stretched, so its dE/d ln V is −6.72 eV and its dE/dP is 62.4 meV per GPa.", "The remaining notes are on the crystal's structure and ground state.", "The crystal lies 20 meV per atom above another structure of this formula, one from the Materials Project in space group P2_1/c."]}, "run_times": {"this_property": ["r²SCAN relaxation in a fixed cell, 5 runs (10 atoms, 6×6×6 k-mesh): from 7 s (2 steps) to 10 s (3 steps) on 16 vCPUs (AMD EPYC), summing to 45 s.", "r²SCAN single point with band energies, 3 runs (10 atoms, 4×4×4 k-mesh, bands at 43 k-points): 11 s each on 4 vCPUs (AMD EPYC), summing to 33 s.", "Together these used 14 vCPU-minutes."]}}